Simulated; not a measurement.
{"film": "amorphous In–Ga oxide (In:Ga = 1:2)", "defect": "one H in an oxygen vacancy", "method": "Plane-wave PAW DFT in VASP 6.6.1, with the potentials In_d, Ga_d_GW, Zn, O and H, at 450 eV, in a periodic amorphous cell of about 72 metal atoms, made self-consistent at the one k-point (¼, ¼, ¼). Each run begins with a rough one in PBEsol, which in a charged cell gives a BRMIX warning, as it starts from neutral atoms. Every run is a single point at a structure that r²SCAN relaxed in our DFT code, in a cell that a learned potential had quenched. A defect's structure is a minimum from a search about one site. It needn't be the lowest there, nor its charge the stable one. The cell has one defect for about 100 O, and a uniform background cancels any charge. Its O are matched to the perfect film's by the least movement, which also names any vacant site, and a distance from the defect is from the nearest of that site and its H. r²SCAN and LAK are meta-GGAs, and HSE06 is a screened hybrid. A quadrupole coupling, as NMR sees it, is C_Q = eQV_zz/h, where V_zz is the largest principal value in size of the electric field gradient at the nucleus, with the atoms at rest and no spin. η is that tensor's asymmetry, from 0 to 1, and near 1 the sign of C_Q means little. Q is 2.85783 for ²H, −25.58 for ¹⁷O, 772 for ¹¹⁵In, 107 for ⁷¹Ga and 122 for ⁶⁷Zn, in mb (Pyykkö, Mol. Phys. 116, 1328, 2018), the last good to 8%. The cores are frozen, so their polarisation is left out. The atoms described are any H, any hydroxyl's O, the nearest metal to any H on metal and, where electrons are trapped, the nearby metal or pair of metals whose spheres gain most s electrons in r²SCAN. Beside an H, those must also match the metals that hold the electrons in our DFT code. If that leaves no O or no metal, the most changed one is added, which is that within 4 Å whose 1s level the defect moves most, up or down. In, Ga and Zn count as bonded to O within 2.65, 2.35 and 2.5 Å, and to H within 2.45, 2.2 and 2.25, and H to O within 1.3.", "film's_making": "The film is modelled by 8 cubic, periodic and stoichiometric cells of 180 atoms, with no surface and no hydrogen of their own. A learned potential cooled each from a melt, at 10 K/ps from 1,900 to 700 K, at no pressure. r²SCAN relaxed the cells to zero pressure, though a cube keeps a shear stress of about 1 GPa, and aged them: it put a vacancy (neutral, and +2) or a proton at each O, or a hydride beside each metal atom, relaxed, undid that and relaxed again, and kept any form that was over 0.04 eV lower with no O–O or metal–metal bond. A wider search can still find lower ones. A sputtered or ALD film isn't made so, and its structure may differ.", "known_errors": "Against PySCF's r²SCAN with all electrons in 11 small molecules, the gradients at In, Ga and Zn were on average 10 to 12% too small with the usual potentials, and 2 to 4% with semicore ones, which free the next s and p shells. With either they were about 4% too small at O, and 3% too large at H. In four cells of amorphous InGaZnO₄, semicore potentials raised In's by 10%, Ga's by 9% and Zn's by 4%. No value here is corrected for that. In five defects' cells with the usual potentials, a cutoff of 600 eV or four k-points moved an element's in r²SCAN by under 1% on average. No larger cell was tried, and no second code has repeated a film.", "lab_check": "Against seven measured couplings of Zn, Ga and O in crystalline oxides and hydroxides, r²SCAN's median miss was 20%, which misses our bar of 15%, LAK's 20% and HSE06's 18%. r²SCAN's were 20 to 26% too small at three Ga, 43% at the one Zn, and up to 17% too large at three O. With semicore potentials, which we tried afterwards, its median miss was 18%. We found none at In or H, or in a film.", "series": "Quadrupole couplings: single H atoms in oxygen vacancies in amorphous In–Ga oxide (In:Ga = 1:2)", "cell": {"name": "cell 1, site 165", "atoms_with_no_defect": "In24 Ga48 O108", "side_Å": 13.02, "film's_density_g/cm³": 5.82}, "charge": "−1", "hydrogen_is": "H on metal", "metals_about_the_vacant_site_in_the_perfect_film": "InGa2", "atoms_within_4_Å_of_the_defect_or_described_below,_by_their_numbers_in_this_cell,_xyz_in_Å": "the vacant site: -0.24 0.77 -0.51; H 179: 0.00 0.00 0.00; Ga 36: -1.31 -0.27 0.71; Ga 59: -0.04 2.49 -0.36; In 17: -0.33 1.12 -2.71; O 97: 0.55 2.25 1.40; O 163: 1.08 -0.71 2.21; O 156: 1.70 -1.90 -0.37; O 100: -2.62 -0.80 -0.57; O 129: -0.46 -1.15 -2.63; In 1: 2.19 0.94 1.64; O 147: -2.26 1.13 1.54; O 102: 2.85 0.64 -0.39; O 120: -1.60 -1.53 2.01; O 109: -2.02 3.24 -0.49; Ga 30: 0.50 -2.75 -1.60; Ga 34: 2.61 -0.82 -1.73; O 141: 1.99 0.53 -2.90; Ga 70: 1.79 -2.33 1.47; O 142: -2.47 1.12 -3.12; O 103: -1.33 -3.11 -0.95; O 76: 0.98 4.12 -0.40; Ga 40: -3.27 2.46 0.69; Ga 32: -2.12 -2.00 -2.24; O 84: -0.05 3.05 -3.71; In 19: -3.99 0.44 -1.80; In 12: -2.96 -2.60 0.68", "about_this_form": ["This form is a minimum in r²SCAN, but not in HSE06. Relaxing it in HSE06 in our DFT code led to another structure, with a move of 0.8 Å. All values here, HSE06's included, are at r²SCAN's structure.", "Its H is bonded as at charge +1, and metals nearby trap the two further electrons. Except in Ga-rich films with no In, such forms nearly always lie over their site's form at +1 in HSE06, even with the Fermi level at the conduction edge."], "nuclei": [{"nucleus": "²H of atom 179", "is": "an H on metal", "neighbours_(and_how_many_O_each_metal_has)": "Ga at 1.51 Å (3 O); nearest O at 2.56 and 2.58 Å", "C_Q_MHz": {"r²SCAN": 0.087, "LAK": 0.091, "HSE06": 0.088}, "η": {"r²SCAN": 0.04, "LAK": 0.04, "HSE06": 0.04}}, {"nucleus": "¹⁷O of atom 84", "is": "the most changed O within 4 Å", "neighbours_(and_how_many_O_each_metal_has)": "In at 2.05 Å (6 O), In at 2.19 Å (5 O), In at 2.21 Å (6 O)", "from_the_defect_Å": 3.93, "in_the_perfect_film": "Ga at 2.07 Å (5 O), In at 2.08 Å (6 O), Ga at 2.13 Å (5 O), In at 2.14 Å (6 O)", "moved_from_there_Å": 1.48, "in_the_perfect_film_in_r²SCAN": {"C_Q_MHz": 1.72, "η": 0.98}, "C_Q_MHz": {"r²SCAN": 6.05, "LAK": 5.67, "HSE06": 6.31}, "η": {"r²SCAN": 0.36, "LAK": 0.36, "HSE06": 0.38}}, {"nucleus": "⁷¹Ga of atom 36", "is": "the nearest metal to an H on metal", "neighbours": "O at 1.84, 1.88 and 1.90 Å; H at 1.51 Å; nearest metal In at 2.85 Å", "from_the_defect_Å": 1.51, "in_the_perfect_film": "O at 1.84, 1.84, 1.86 and 1.87 Å; nearest metal In at 2.88 Å", "moved_from_there_Å": 0.19, "in_the_perfect_film_in_r²SCAN": {"C_Q_MHz": -19.1, "η": 0.75}, "C_Q_MHz": {"r²SCAN": -34.2, "LAK": -34.3, "HSE06": -35.0}, "η": {"r²SCAN": 0.24, "LAK": 0.24, "HSE06": 0.24}}, {"nucleus": "⁷¹Ga of atom 59", "is": "a metal with a share of the trapped electrons", "neighbours": "O at 1.86, 1.93 and 2.12 Å; nearest metal In at 2.74 Å", "from_the_defect_Å": 1.73, "in_the_perfect_film": "O at 1.88, 1.88, 1.91, 1.96 and 2.07 Å; nearest metal Ga at 2.97 Å", "moved_from_there_Å": 0.25, "s_electrons_gained_in_r²SCAN": 0.19, "in_the_perfect_film_in_r²SCAN": {"C_Q_MHz": 23.8, "η": 0.28}, "C_Q_MHz": {"r²SCAN": -35.2, "LAK": -37.1, "HSE06": -36.1}, "η": {"r²SCAN": 0.58, "LAK": 0.55, "HSE06": 0.58}}, {"nucleus": "¹¹⁵In of atom 17", "is": "a metal with a share of the trapped electrons", "neighbours": "O at 2.19, 2.19, 2.27, 2.36 and 2.40 Å; nearest metal Ga at 2.74 Å", "from_the_defect_Å": 2.23, "in_the_perfect_film": "O at 2.12, 2.14, 2.15, 2.17, 2.27 and 2.28 Å; nearest metal Ga at 3.12 Å", "moved_from_there_Å": 0.36, "s_electrons_gained_in_r²SCAN": 0.08, "in_the_perfect_film_in_r²SCAN": {"C_Q_MHz": 156, "η": 0.5}, "C_Q_MHz": {"r²SCAN": -125, "LAK": -136, "HSE06": -134}, "η": {"r²SCAN": 0.59, "LAK": 0.54, "HSE06": 0.57}}], "other_atoms_within_4_Å": {"columns": "the atom (and its neighbours), its distance from the defect in Å, C_Q in MHz in the perfect film in r²SCAN, the same here in r²SCAN, LAK and HSE06, and η here in r²SCAN", "rows": ["O 97 (InGa2) 2.53 6.27 6.24 5.91 6.41 0.39", "O 163 (InGa2) 2.56 4.49 5.17 4.92 5.32 0.63", "O 156 (Ga3) 2.58 6.46 6.72 6.39 6.89 0.28", "O 100 (In2Ga2, was In2Ga) 2.79 4.16 2.85 2.68 3.00 0.46", "O 129 (InGa3) 2.87 -1.60 -1.27 -1.23 -1.32 0.50", "In 1 (5 O) 2.89 -171 -160 -158 -169 0.14", "O 147 (Ga3) 2.90 6.04 6.29 5.93 6.49 0.17", "O 102 (InGa2) 2.95 6.17 5.95 5.57 6.18 0.07", "O 120 (InGa2) 2.99 -5.67 -4.66 -4.47 -4.82 0.88", "O 109 (Ga3) 3.04 6.12 6.40 6.09 6.58 0.52", "Ga 30 (5 O) 3.22 17.6 17.2 17.3 17.8 0.52", "Ga 34 (5 O) 3.23 9.8 12.0 12.0 12.4 0.61", "O 141 (InGa2) 3.28 4.37 3.99 3.79 4.12 0.94", "Ga 70 (5 O) 3.29 14.4 10.7 10.9 11.1 0.50", "O 142 (In2Ga) 3.46 5.14 5.20 4.82 5.45 0.61", "O 103 (In2Ga2) 3.52 3.68 -2.98 -2.89 -3.01 0.91", "O 76 (InGa3) 3.56 4.83 4.15 4.01 4.16 0.49", "Ga 40 (4 O) 3.66 -11.4 -9.8 -9.8 -10.2 0.63", "Ga 32 (5 O) 3.67 -27.7 -24.2 -24.5 -25.0 0.57", "In 19 (6 O) 3.98 155 -155 -153 -162 0.83", "In 12 (6 O) 4.00 99 121 119 127 0.88"]}, "run_times": ["r²SCAN ground state, with core levels and field gradients, in VASP, 2 runs (180 atoms): 533 to 711 s each on 16 vCPUs (AMD EPYC).", "LAK ground state, with core levels and field gradients, in VASP (180 atoms): 884 s on 16 vCPUs (AMD EPYC).", "HSE06 ground state, with core levels and field gradients, in VASP (180 atoms): 3,571 s on 16 vCPUs (Intel Xeon)."]}